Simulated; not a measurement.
{"formula": "CoFe2O4", "space_group": "Imma", "property": "the elastic constants, and the bulk, shear and Young's moduli", "method": {"name": "small strains, starting from the crystal as relaxed in r²SCAN", "program": "VASP 6.6.1", "run_in": "r²SCAN", "as_run": ["VASP strained the relaxed crystal, in r²SCAN."], "in_general": "The cell is strained slightly along each independent direction, its atoms are relaxed, and the elastic constants are read from the stresses, in the ground state's own method and magnetic order. The moduli are Hill's means for a dense polycrystal at 0 K. They say how a perfect crystal gives at first, and nothing of when it yields or breaks. Our DFT code, VASP or ABINIT gives the forces and stresses, and our own scripts fit the constants to them. Outside our DFT code they also relax the atoms, and they correct VASP's stress for its cutoff.", "caveats": ["The ground state's runs didn't search the filling of the open d or f shell, so a state of lower energy, perhaps with a gap, may have been missed.", "The real crystal is a cubic spinel that is mostly inverse, with Co and Fe mixed on the octahedral sites. This is an ordered model of the wholly inverse one, in Imma, whose a and b axes lie at 45° to the cube's."]}, "notes": ["VASP strained the relaxed crystal, in r²SCAN."], "caution": "Some of these results are doubtful; see the notes after them.", "values": {"bulk_modulus_in_GPa": null, "shear_modulus_in_GPa": null, "Young's_modulus_in_GPa": null}, "structure": {"cell": {"a": 5.903, "b": 5.867, "c": 8.365}, "sites": [["Co", "4a", 0, 0, 0], ["Fe", "4c", 0.25, 0.25, 0.25], ["Fe", "4e", 0, 0.25, 0.6213], ["O", "8h", 0, 0.0138, 0.2501], ["O", "8i", 0.2416, 0.25, 0.0087]], "relaxed_in": "r²SCAN", "starting_structure": "a guess, made by putting its elements into the structure of NiFe2O4 from the Materials Project"}, "notes_on_the_results": {"notes": ["Stiffness: no reliable result. The energy jumps in a strained cell, as it does where the electrons end in another state, so the stresses give no reliable elastic constants.", "A linear fit to the stresses all the same gives, in GPa, C₁₁ = 323, C₁₂ = 158, C₁₃ = 171, C₂₂ = 291, C₂₃ = 162, C₃₃ = 263, C₄₄ = 72.7, C₅₅ = 76.2, C₆₆ = 55.1 (atoms relaxed under strains of about 2%, x along a and y in the plane of a and b). Hill's mean of those gives a bulk modulus of 206 GPa and a shear modulus of 65.7 GPa. These numbers may be far off, and don't count as results."]}, "run_times": {"this_calculation": ["The learned potential PET-OMat, finite-difference Hessian to precondition DFT's relaxation, 7 runs (14 atoms): 12 to 15 s each on 4 vCPUs (Intel Xeon), summing to 93 s.", "VASP, r²SCAN relaxation in a fixed cell for the elastic constants, 7 runs (14 atoms, 10×10×10 k-mesh, spin-polarised): from 33 min (2 steps) to 6.0 h (5 steps) on 32 vCPUs, summing to 22 h.", "Together these used 710 vCPU-hours."]}}